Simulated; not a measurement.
{"formula": "Cs3Sn2I2Cl5", "space_group": "I4/mmm", "property": "Bader charges", "method": {"name": "r²SCAN+rVV10, with Bader's analysis of the density", "program": "our DFT code", "known_error": "In our tests on over 100 crystals, our DFT code's and VASP's mean charges of an element differed by 0.01 e in the median, and by about 0.3 e at most, in perchlorates, where our DFT code's match a calculation with all the electrons."}, "notes": ["A Bader charge is not an oxidation state: in a salt it's usually smaller, and in an alloy it also counts how the atoms share the space.", "Our own script averages the atoms' charges, and gives any maximum of the density on a bond between two like atoms of a non-metal or metalloid to those atoms.", "The values leave out spin–orbit coupling.", "The remaining notes are on the crystal's structure and ground state.", "The gap of a halide in r²SCAN+rVV10 is typically 25 to 35% too narrow, by our tests.", "With spin–orbit coupling a gap in r²SCAN+rVV10 is usually too narrow, so it needn't be nearer the real one than the gap without."], "values": {"mean_charges_e": {"Cs": 0.86, "Sn": 1.27, "I": -0.7, "Cl": -0.74}, "mean_basin_volumes_Å3": {"Cs": 40.4, "Sn": 21.4, "I": 59.5, "Cl": 33.2}}, "structure": {"cell": {"a": 5.537, "c": 29.621}, "sites": [["Cs", "2a", 0, 0, 0], ["Cs", "4e", 0, 0, 0.171], ["Sn", "4e", 0, 0, 0.4066], ["I", "4e", 0, 0, 0.3001], ["Cl", "2b", 0, 0, 0.5], ["Cl", "8g", 0, 0.5, 0.0882]], "relaxed_in": "r²SCAN+rVV10", "starting_structure": "a calculated one from the Alexandria database"}, "ground_state": {"method": "r²SCAN+rVV10", "program": "our DFT code", "energy_above_hull_meV_per_atom": 8, "magnetic_order": "none"}, "run_times": {"this_property": ["Our DFT code, r²SCAN+rVV10 single point with Bader charges (12 atoms, 100 k-points): 41 s on 4 vCPUs (Intel Xeon)."]}}